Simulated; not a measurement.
{"formula": "ScIr2", "space_group": "P6_3/mmc", "property": "plasma frequency and Fermi velocity", "method": {"name": "r²SCAN", "program": "The DFT code and BoltzTraP2 26.3.1", "known_error": "In our tests on 28 metals, its plasma frequencies missed the measured ones by 13% in the median and were mostly too high, most of all in the magnets Fe and FeSn, at 1.7 and 2.6 times the measured."}, "notes": ["BoltzTraP2 interpolated the bands from 216 irreducible k-points. The sums over the Fermi surface are at 300 K, without spin–orbit coupling. The plasma frequency is Drude's, unscreened. All electrons are taken to have one mean free path λ, which isn't calculated. Correlations that make electrons heavier are left out."], "values": {"plasma_frequency_eV": 2.1, "rms_fermi_velocity_1e5_m_per_s": 2.88, "resistivity_times_mean_free_path_1e-16_ohm_m2": 35.9, "lowest_plasma_frequency_eV": 1.57, "highest_plasma_frequency_eV": 2.88, "resistivity_times_mean_free_path_along_best_axis_1e-16_ohm_m2": 22.0, "resistivity_times_mean_free_path_along_worst_axis_1e-16_ohm_m2": 52.2}, "structure": {"cell": {"a": 5.204, "c": 8.45}, "sites": [["Sc", "4f", "1/3", "2/3", 0.0691], ["Ir", "2a", 0, 0, 0], ["Ir", "6h", 0.8291, 0.6582, 0.25]], "relaxed_in": "r²SCAN", "starting_structure": "a calculated one from the Open Quantum Materials Database"}, "ground_state": {"method": "r²SCAN", "program": "dft", "energy_above_hull_meV_per_atom": 0, "magnetic_order": "none"}, "notes_on_the_results": {"notes": ["The plasma frequency is 1.57 eV in the ab plane and 2.88 along c, with a root mean square of 2.10. On their own k-mesh, these sums have 0.33 states per eV and atom at the Fermi level.", "The resistivity times λ is 52.2 × 10⁻¹⁶ Ω m² in the ab plane and 22.0 along c, with a harmonic mean of 35.9."]}, "run_times": {"this_property": ["r²SCAN single point with band energies (12 atoms, 320 k-points, bands at 48 k-points): 19 s on 4 vCPUs (AMD EPYC).", "r²SCAN single point with band energies, 4 runs (12 atoms, 320 k-points): from 8 s (bands at 105 k-points) to 20 s (bands at 320 k-points) on 16 vCPUs (AMD EPYC), summing to 55 s.", "BoltzTraP2, band interpolation and Boltzmann transport, 3 runs (12 atoms, 9 bands): from 3 s (48 irreducible k-points) to 3 s (216 irreducible k-points) on 4 vCPUs (Intel Xeon), summing to 9 s.", "Together these used 17 vCPU-minutes."]}}